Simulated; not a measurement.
{"formula": "Li3CuB3O7", "space_group": "P-1", "property": "Bader charges", "method": {"name": "r²SCAN+U (U = 3 eV on Cu), with Bader's analysis of the density", "program": "our DFT code", "known_error": "In our tests on over 100 crystals, our DFT code's and VASP's mean charges of an element differed by 0.01 e in the median, and by about 0.3 e at most, in perchlorates, where our DFT code's match a calculation with all the electrons."}, "notes": ["Sites are numbered by element in the order of the structure's list, and are given only where an element's atoms differ by 0.05 e or more.", "A Bader charge is not an oxidation state: in a salt it's usually smaller, and in an alloy it also counts how the atoms share the space.", "Our own script averages the atoms' charges, and gives any maximum of the density on a bond between two like atoms of a non-metal or metalloid to those atoms.", "The remaining notes are on the crystal's structure and ground state.", "In our tests on ten oxides and oxychlorides of divalent Cu, the gap in r²SCAN with a U missed measured ones by 0.4 eV on average, and was from 1.0 too narrow to 0.4 too wide.", "r²SCAN+U can choose the wrong magnetic order, or give one to a crystal that really has none."], "structure": {"cell": {"a": 3.284, "b": 8.759, "c": 9.455, "alpha": 84.47, "beta": 88.41, "gamma": 85.16}, "sites": [["Li", "2i", 0.0136, 0.0906, 0.1385], ["Li", "2i", 0.0318, 0.7464, 0.4566], ["Li", "2i", 0.4862, 0.9729, 0.3673], ["Cu", "2i", 0.3996, 0.3392, 0.037], ["B", "2i", 0.0553, 0.2098, 0.8034], ["B", "2i", 0.2314, 0.4869, 0.7513], ["B", "2i", 0.4457, 0.7473, 0.6634], ["O", "2i", 0.0245, 0.9069, 0.2718], ["O", "2i", 0.092, 0.3522, 0.7148], ["O", "2i", 0.0983, 0.1976, 0.9466], ["O", "2i", 0.2645, 0.6074, 0.6476], ["O", "2i", 0.3321, 0.5007, 0.8857], ["O", "2i", 0.4802, 0.2022, 0.2078], ["O", "2i", 0.4878, 0.1673, 0.4597]], "relaxed_in": "r²SCAN+U (U = 3 eV on Cu)", "starting_structure": "a calculated one from the Materials Project"}, "values": {"mean_charges_e": {"Li": 0.9, "Cu": 1.24, "B": 2.41, "O": -1.6}, "charges_of_unlike_sites_e": {"O1": -1.67, "O2": -1.66, "O3": -1.54, "O4": -1.65, "O5": -1.45, "O6": -1.56, "O7": -1.67}, "mean_basin_volumes_Å3": {"Li": 3.1, "Cu": 9.9, "B": 1.5, "O": 15.9}}, "ground_state": {"method": "r²SCAN+U", "program": "our DFT code", "energy_above_hull_meV_per_atom": 24, "magnetic_order": "antiferromagnetic"}, "run_times": {"this_property": ["Our DFT code, r²SCAN+U single point with Bader charges (56 atoms, 81 k-points, spin-polarised): 88 s on 16 vCPUs (AMD EPYC)."]}}